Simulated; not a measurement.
{"formula": "CdZn4O5", "space_group": "I-4m2", "property": "Seebeck coefficient against doping and temperature", "of": {"carriers": "electrons"}, "method": {"name": "Boltzmann equation at a constant relaxation time, on r²SCAN's bands with spin–orbit coupling", "program": "The DFT code and BoltzTraP2 26.3.1", "known_error": "In our tests on 18 doped crystals with gaps under 1 eV in r²SCAN, it missed 76 measured coefficients by 24 μV/K in the median, and nine in ten by under 100. Our checks add no k-points between the lines that a note describes, so a value can occasionally be off by several times what they show, above all where many bands cross near an edge, as in a supercell."}, "notes": ["Each mass is that of one parabolic band with as many electrons and the same conductivity or Seebeck coefficient. Those are of the electrons alone, and count the undoped crystal's own among them.", "The values without an axis are for grains of all orientations side by side.", "While one sign of carrier conducts, the coefficient depends on how the relaxation time changes with energy, and not on its length. The second set of values has scattering in proportion to the density of states, which in doped crystals missed measurements by more, nearly always falling short, and sometimes had the wrong sign.", "The highest power factor is sought among the dopings of 10¹⁷ to 10²¹ per cm³ that give the coefficient the carriers' own sign, and leave the Fermi level within 0.5 eV of the gap.", "Doping only moves the Fermi level in the static crystal's bands, which is crude at 10²¹ per cm³. Phonon drag and polarons are left out, and whether the crystal can be so doped or so heated isn't calculated.", "The remaining notes are on the crystal's structure and ground state.", "The gap of an oxide of Zn, Cd, In or tetravalent Sn in r²SCAN is often half the real one."], "caution": "Some of these results are doubtful; see the notes after them.", "values": {"net_doping_per_cm3": [1e+18, 1e+19, 1e+20, 1e+21], "seebeck_coefficient_microvolt_per_K": {"300 K": [-255, -97, -29, null], "600 K": [-349, -169, -58, null], "900 K": [-332, -221, -85, null]}, "seebeck_coefficient_with_scattering_by_density_of_states_microvolt_per_K": {"300 K": [-203, -56, -7, null], "600 K": [-288, -112, -16, null], "900 K": [-301, -155, -28, null]}, "seebeck_coefficient_by_axis_microvolt_per_K": {"a": {"300 K": [-255, -97, -29, null], "600 K": [-349, -170, -59, null], "900 K": [-327, -222, -88, null]}, "c": {"300 K": [-255, -97, -28, null], "600 K": [-350, -169, -56, null], "900 K": [-341, -220, -79, null]}}, "conductivity_over_relaxation_time_1e18_per_ohm_m_s": {"300 K": [0.17, 1.5, 10, null], "600 K": [0.15, 1.4, 9.9, null], "900 K": [0.22, 1.3, 9.5, null]}, "conductivity_over_relaxation_time_by_axis_1e18_per_ohm_m_s": {"a": {"300 K": [0.17, 1.5, 10, null], "600 K": [0.15, 1.4, 9.9, null], "900 K": [0.22, 1.3, 9.6, null]}, "c": {"300 K": [0.17, 1.5, 10, null], "600 K": [0.15, 1.4, 9.8, null], "900 K": [0.22, 1.3, 9.4, null]}}, "undoped_seebeck_coefficient_microvolt_per_K": {"600 K": -488, "900 K": -316}, "undoped_seebeck_coefficient_with_scattering_by_density_of_states_microvolt_per_K": {"600 K": -540, "900 K": -340}, "undoped_seebeck_coefficient_by_axis_microvolt_per_K": {"a": {"600 K": -476, "900 K": -303}, "c": {"600 K": -512, "900 K": -341}}, "undoped_conductivity_over_relaxation_time_1e18_per_ohm_m_s": {"600 K": 0.0084, "900 K": 0.15}, "undoped_conductivity_over_relaxation_time_by_axis_1e18_per_ohm_m_s": {"a": {"600 K": 0.0084, "900 K": 0.15}, "c": {"600 K": 0.0083, "900 K": 0.14}}, "undoped_carriers_of_each_sign_per_cm3": {"600 K": 5.2e+16, "900 K": 1e+18}, "fermi_level_above_the_conduction_band_bottom_eV": {"300 K": [-0.01, 0.1, 0.37, null], "600 K": [-0.08, 0.07, 0.36, null], "900 K": [-0.14, 0.03, 0.34, null]}, "conductivity_mass_in_electron_masses": {"300 K": [0.17, 0.19, 0.28, null], "600 K": [0.19, 0.2, 0.28, null], "900 K": [0.21, 0.22, 0.3, null]}, "seebeck_mass_in_electron_masses": {"300 K": [0.15, 0.16, 0.21, null], "600 K": [0.16, 0.17, 0.21, null], "900 K": [0.17, 0.18, 0.21, null]}, "highest_power_factor_over_relaxation_time_1e10_W_per_m_K2_s": {"300 K": 1.5, "600 K": 4.1, "900 K": 7.5}, "doping_at_that_power_factor_per_cm3": {"300 K": 5e+18, "600 K": 2e+19, "900 K": 4e+19}, "seebeck_coefficient_at_that_power_factor_microvolt_per_K": {"300 K": -132, "600 K": -133, "900 K": -132}, "gap_of_these_bands_eV": 0.7}, "structure": {"cell": {"a": 3.276, "c": 23.46}, "sites": [["Cd", "2a", 0, 0, 0], ["Zn", "4e", 0, 0, 0.2028], ["Zn", "4e", 0, 0, 0.3914], ["O", "2c", 0, 0.5, 0.25], ["O", "4f", 0, 0.5, 0.0615], ["O", "4f", 0, 0.5, 0.6557]], "relaxed_in": "r²SCAN", "starting_structure": "a calculated one, made by putting other elements into a structure from the Materials Project or the Crystallography Open Database and relaxing it with the learned potential PET-OMat"}, "ground_state": {"method": "r²SCAN", "program": "dft", "energy_above_hull_meV_per_atom": 38, "magnetic_order": "none"}, "notes_on_the_results": {"notes": ["The undoped crystal's own electrons and holes change the coefficient by 10 μV/K or more up to 10¹⁸ per cm³ at 900 K, and the second set's often at heavier doping and lower temperature too. Those values hang on the gap, and on giving electrons and holes the same relaxation time. r²SCAN usually makes a gap too narrow. HSE06 gives these bands a gap of 1.88 eV.", "The bands have a gap of 0.70 eV, against a gap of 0.72 eV without spin–orbit coupling.", "Within 0.3 eV of their bottom, the conduction bands have minima at Γ (one valley).", "The sums count the calculated bands' states within 1.2 eV of the band edges, with BoltzTraP2's limit on the Fermi function's argument (fd._FD_XMAX) set to 60. For the second set, our script finds the mean squared velocity at each energy in bins of 0.005 meV, on up to eight randomly shifted k-meshes.", "BoltzTraP2 interpolated the bands from 374 k-points that symmetry leaves distinct, and misses further points near the edges by about 1 meV. The crystal's lattice planes lie up to 11.7 Å apart, so each k-point near a band edge was put on a line of 16 across the zone, at right angles to those planes. As a check, the sums were repeated with lines of half as many, and with a Fourier series that is smoother from one line to the next, each time with other random shifts. That changes the given tables of Seebeck coefficients and conductivities by 1% or less, with a coefficient's size taken as at least 86 μV/K and at most 500.", "The undoped values hang on the gap, and the coefficient above all on the assumption that electrons and holes have the same relaxation time. At 600 K they hold only for a perfect crystal, since a real one's defects can outnumber so few carriers. At 300 K so few carriers cross the gap that they aren't given.", "A null Seebeck coefficient at one doping is where the Fermi level would lie over 0.5 eV beyond the gap, which wasn't calculated."]}, "run_times": {"this_property": ["r²SCAN+SOC single point with band energies, 4 runs (10 atoms, 243 k-points): from 15 s (bands at 16 k-points) to 22 s (bands at 63 k-points) on 16 vCPUs (AMD EPYC), summing to 74 s.", "r²SCAN+SOC single point with band energies, 2 runs (10 atoms, 243 k-points, bands at 141 k-points): 1.9 to 3.4 min each on 4 vCPUs (Intel Xeon).", "BoltzTraP2, band interpolation and Boltzmann transport, 3 runs (10 atoms, 16 bands): from 29 s to 40 s (both of those: 374 irreducible k-points) on 4 vCPUs (AMD EPYC), summing to 1.8 min.", "BoltzTraP2, band interpolation and search for valleys (10 atoms, 16 bands, 98 irreducible k-points): 14 s on 4 vCPUs (AMD EPYC).", "Together these used 49 vCPU-minutes."]}}